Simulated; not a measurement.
{"formula": "Zn4CoO5", "space_group": "P3m1", "property": "surface energy and band edges", "of": {"face": "(1 1 -2 0)", "termination": "Zn4CoO5, with Zn4CoO5 at 1.62 Å beneath it as cut", "pattern": "2 of 2 that end so"}, "method": {"name": "r²SCAN+U (U = 2.3 eV on Co) on a slab", "program": "dft", "known_error": "Magnets with a gap are untested, and on ten faces of other crystals ionisation energies were on average 0.8 eV too low in r²SCAN and 0.4 eV off in HSE06, and up to 1.7 and 1.1 too low. No slab in those tests had a U."}, "notes": ["The slab was started in the crystal's magnetic order, and no other was tried at the face.", "The moments are sizes, for each element's outermost atoms, however deep those lie. Each is within a sphere whose radius is about 0.4 of its atom's shortest bond, so a change in that bond at the face changes the value by that alone.", "The cut breaks 10.9 Zn–O (1.97 Å) and 2.7 Co–O (1.97 Å) bonds per nm², for the two new faces together.", "The slab is bare and stoichiometric. A learned potential (PET-OMat) chose its cut and starting positions, from which r²SCAN+U relaxed it, with its middle held. A reconstruction may have been missed.", "The remaining notes are on the crystal's structure and ground state.", "A non-collinear magnetic order, of which none was calculated, may be lower.", "In our tests on oxides, the gap in r²SCAN with a U missed measured ones by 0.5 eV on average, and was about as often too wide as too narrow.", "r²SCAN+U can choose the wrong magnetic order, or give one to a crystal that really has none."], "caution": "Some of these results are doubtful; see the notes after them.", "structure": {"cell": {"a": 3.238, "c": 26.08}, "sites": [["Zn", "1a", 0, 0, 0], ["Zn", "1a", 0, 0, 0.2006], ["Zn", "1a", 0, 0, 0.4012], ["Zn", "1a", 0, 0, 0.6008], ["Zn", "1a", 0, 0, 0.8004], ["Zn", "1b", "1/3", "2/3", 0.501], ["Zn", "1b", "1/3", "2/3", 0.7006], ["Zn", "1b", "1/3", "2/3", 0.9002], ["Co", "1b", "1/3", "2/3", 0.1001], ["Co", "1b", "1/3", "2/3", 0.3008], ["O", "1a", 0, 0, 0.0757], ["O", "1a", 0, 0, 0.2764], ["O", "1a", 0, 0, 0.4772], ["O", "1a", 0, 0, 0.6767], ["O", "1a", 0, 0, 0.8763], ["O", "1b", "1/3", "2/3", 0.1767], ["O", "1b", "1/3", "2/3", 0.3774], ["O", "1b", "1/3", "2/3", 0.577], ["O", "1b", "1/3", "2/3", 0.7765], ["O", "1b", "1/3", "2/3", 0.9761]], "relaxed_in": "r²SCAN+U (U = 2.3 eV on Co)", "starting_structure": "a calculated one from the Materials Project", "slab": {"atoms": 240, "thickness_A": 19.4, "surface_cell": {"a": 5.61, "b": 26.08, "gamma": 90.0}}}, "values": {"surface_energy_J_per_m2": 1.2, "ionisation_energy_eV": 5.77, "electron_affinity_eV": 4.8, "gap_at_face_eV": 0.97, "tensile_surface_stress_averaged_over_directions_N_per_m": -0.6, "outer_atoms_move_out_from_slab_middle_A": {"O": 0.0, "Zn": -0.24, "Co": -0.18}, "moment_within_spheres_of_topmost_atoms_μB": {"Co": 2.4}, "their_moment_within_spheres_in_the_crystal_μB": {"Co": 2.46}}, "ground_state": {"method": "r²SCAN+U", "program": "dft", "energy_above_hull_meV_per_atom": 2, "magnetic_order": "antiferromagnetic"}, "notes_on_the_results": {"notes": ["HSE06 wasn't run on this slab, and so gives no band edges, but it gives the crystal a gap of 1.88 eV.", "In the slab's middle, the orbitals that have a U started from the crystal's own filling. Near its faces they went on from a thinner slab's, which had started from that too. The free atoms were slightly shaken. Some or all of the outer Co ions ended in another filling than the crystal's. The outer ions' other fillings weren't searched, and one may lie lower.", "Another cut of this face gives 1.19 J/m².", "The remaining notes are on the crystal's structure and ground state.", "In its magnetic order, a distortion shifts atoms by up to 0.01 Å, which is averaged out in the structure that is given."]}, "run_times": {"this_property": ["The learned potential PET-OMat, first guess at the structure, which DFT may not use (80 atoms): 11 s on 4 vCPUs (Intel Xeon).", "The learned potential PET-OMat, screening and relaxations of candidate slabs, 5 runs: from 10 s (at most 96 atoms) to 7.3 min (at most 200 atoms, 4 faces) on 16 vCPUs (AMD EPYC), summing to 14 min.", "r²SCAN+U single point, 4 runs (240 atoms, 10 k-points, spin-polarised, cell with vacuum): 15 to 25 min each on 32 vCPUs (Intel Xeon), summing to 77 min.", "r²SCAN+U single point, 5 runs (spin-polarised): from 2.3 min (80 atoms, 60 k-points) to 15 min (160 atoms, 10 k-points, cell with vacuum) on 16 vCPUs, summing to 40 min.", "r²SCAN+U relaxation in a fixed cell, 4 runs (spin-polarised, 5 steps): from 6.7 min to 14 min (both of those: 160 atoms, 4 k-points, cell with vacuum) on 16 vCPUs, summing to 42 min.", "r²SCAN+U relaxation in a fixed cell, 4 runs (4 k-points, spin-polarised, cell with vacuum): from 14 min (240 atoms, 5 steps) to 56 min (240 atoms, 8 steps) on 32 vCPUs (Intel Xeon), summing to 1.8 h.", "r²SCAN+U single point with band energies, 3 runs (240 atoms, 10 k-points, spin-polarised, cell with vacuum): from 27 min (bands at 11 k-points) to 33 min (bands at 14 k-points) on 32 vCPUs (Intel Xeon), summing to 87 min.", "r²SCAN+U single point with band energies, 2 runs (80 atoms, bands at 1 k-point, spin-polarised): 51 s (12 k-points) and 58 s (30 k-points) on 16 vCPUs.", "r²SCAN+U single point, unfinished (160 atoms, 25 k-points, spin-polarised, cell with vacuum): 33 min on 32 vCPUs (Intel Xeon).", "r²SCAN+U single point, with its SCF unconverged, 2 runs (160 atoms, 25 k-points, spin-polarised, cell with vacuum): 6.6 to 17 h each on 32 vCPUs (Intel Xeon).", "r²SCAN+U single point, out of memory (160 atoms, 25 k-points, spin-polarised, cell with vacuum): 31 s on 32 vCPUs (Intel Xeon).", "HSE06 single point with band energies (80 atoms, 9 k-points, bands at 3 k-points, spin-polarised): 4.5 min on 32 vCPUs (AMD EPYC).", "Together these used 956 vCPU-hours.", "These runs were for 5 cuts of its faces together."]}}